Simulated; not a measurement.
{"formula": "MgPd6Sb2", "space_group": "C2/m", "property": "optical response and colour of a metal", "method": {"name": "r²SCAN", "program": "dft", "known_error": "In our tests on 21 metals, its reflectance near 633 nm missed the measured one by 4 percentage points in the median, but by 19 to 28 in copper, TiN and AuAl₂, and in an earlier test by 38 in VN."}, "notes": ["The spectrum is that of independent particles, without local fields or spin–orbit coupling. The free electrons' damping isn't calculated, but taken as 0.1 eV. The transitions between bands are smeared by 0.1 eV, and their lifetimes, which would smooth peaks and dips, are left out.", "A reflectance is a flat surface's at normal incidence, and the colour is that of its mirror reflection in daylight. They and ε are means over polarisations. The film is free-standing and has that mean ε, and the sunlight is AM1.5G. The sphere is far smaller than the wavelength, and a value for a range is a mean over photon energy.", "The lowest plasmon is taken as the first energy at which ε₁ rises through zero with an ε₂ under 2, or under 5 if that zero is sharp."], "values": {"unscreened_plasma_energy_of_free_electrons_eV": 5.09, "least_unscreened_plasma_energy_over_polarisations_eV": 4.46, "polarisation_of_plasmon_and_onset": "in the direction in which the crystal conducts best", "lowest_plasmon_eV": null, "interband_onset_eV": null, "reflectance_percent": {"450 nm": 45, "550 nm": 48, "633 nm": 56, "650 nm": 58}, "permittivity_at_633_nm": {"ε1": -5.0, "ε2": 11}, "interband_ε2": {"0.5 eV": 69, "0.75 eV": 41, "1 eV": 34, "1.25 eV": 26, "1.5 eV": 17, "2 eV": 11, "3 eV": 9.6, "5 eV": 6.6}, "plasmonic_quality_−ε1/ε2_at_633_nm": 0.44, "colour_CIELAB": {"L*": 76, "a*": 3, "b*": 4, "C*": 5}, "sunlight_absorbed_by_an_opaque_piece_percent": 38, "daylight_through_a_10_nm_film_percent": 36, "width_of_hyperbolic_range_eV": 0.0, "absorption_of_a_small_sphere_in_water_um2_per_um3": {"400 to 700 nm": 23, "700 to 1350 nm": 5.5}, "mean_interband_ε2_from_800_to_2500_nm": 35}, "structure": {"cell": {"a": 8.762, "b": 4.243, "c": 8.288, "beta": 106.08}, "sites": [["Mg", "2a", 0, 0, 0], ["Pd", "4i", 0.0025, 0, 0.3211], ["Pd", "4i", 0.3364, 0, 0.4345], ["Pd", "4i", 0.3534, 0, 0.0869], ["Sb", "4i", 0.3135, 0, 0.75]], "relaxed_in": "r²SCAN", "starting_structure": "a calculated one from the Alexandria database"}, "ground_state": {"method": "r²SCAN", "program": "dft", "energy_above_hull_meV_per_atom": 46, "magnetic_order": "none"}, "notes_on_the_results": {"notes": ["The free electrons' plasma energy is 5.09 eV (5.9 at 5° from a, 4.8 along b and 4.5 nearly perpendicular to the ab plane). The plasmon is given for light polarised in the direction in which the crystal conducts best. That polarisation's ε₁ first rises through zero at 4.06 eV, but with an ε₂ of 7.8 that is too damped to count as a plasmon. That polarisation has no plasmon up to 24 eV.", "For light polarised in the direction in which the crystal conducts best, the ε₂ of the transitions between bands is already over 1 at 0.3 eV, the lowest energy that is looked at, so no onset is given.", "At 633 nm, depending on the polarisation, the reflectance runs from 52 to 60%, a contrast of 8 points.", "The absorption of a small sphere of it in water has no strong, clear peak between 0.5 and 5 eV, but rises to 61 μm² per μm³ by 5 eV. The sphere's plasmon needs ε₁ near −3.5 and a small ε₂.", "From 3.10 eV to 5.30 eV, ε₁ is negative for one polarisation and positive for another, and that is the widest of several such stretches. But to count as hyperbolic it has to be larger in size than ε₂ in both, and no such range is 0.05 eV wide. Within that stretch it comes nearest at 3.80 eV, where ε is −1.0 + 8.1i at 31° from a and 1.1 + 7.9i along b."]}, "run_times": {"this_property": ["r²SCAN single point with independent-particle optics (9 atoms, 400 k-points, 200-point k-mesh for the optics, 151 bands, k·p interpolation between the k-points): 3.0 min on 4 vCPUs (AMD EPYC)."]}}